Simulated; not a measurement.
{"formula": "Zr3Au4Ga2", "space_group": "C2/m", "property": "electric field gradients and quadrupole couplings", "method": {"name": "r²SCAN", "program": "dft", "known_error": "These runs use the DFT code's usual PAW data, as the ground state did."}, "notes": ["The gradients are for atoms at rest. Vzz is the tensor's principal value of largest size. A coupling is the size of eQVzz/h, for the isotope's tabulated quadrupole moment Q (Stone, IAEA, INDC(NDS)-0833, 2021). A site's number counts its element's sites in the structure's order.", "Spin–orbit coupling is left out, which can move the gradients at and beside Au. In our tests it moved some heavy elements' by next to nothing, and Bi's in Bi₂Se₃ by over half.", "The gradients are those of the magnetic state, whose order, uneven filling of the orbitals or slight distortion can give a site a gradient or an asymmetry that the structure's symmetry forbids. Where it makes a site's atoms differ, the largest is given. An NQR line leaves out the hyperfine field of that order, which would split it."], "caution": "Some of these results are doubtful; see the notes after them.", "values": {"sites": {"Zr1": {"Vzz_1e21_V_per_m2": -5.62, "asymmetry": 0.12, "isotope": "91Zr", "quadrupole_coupling_size_MHz": 23.9, "highest_NQR_line_MHz": 7.15}, "Zr2": {"Vzz_1e21_V_per_m2": -5.42, "asymmetry": 0.18, "isotope": "91Zr", "quadrupole_coupling_size_MHz": 23.1, "highest_NQR_line_MHz": 6.87}, "Au1": {"Vzz_1e21_V_per_m2": 24.4, "asymmetry": 0.32, "Vzz_axis": "at 88° to its shortest bond (to Ga)", "isotope": "197Au", "quadrupole_coupling_size_MHz": 323, "highest_NQR_line_MHz": 164}, "Au2": {"Vzz_1e21_V_per_m2": 27.7, "asymmetry": 0.28, "Vzz_axis": "at 89° to its shortest bond (to Ga)", "isotope": "197Au", "quadrupole_coupling_size_MHz": 367, "highest_NQR_line_MHz": 186}, "Ga": {"Vzz_1e21_V_per_m2": 9.49, "asymmetry": 0.16, "isotope": "69Ga", "quadrupole_coupling_size_MHz": 39.3, "highest_NQR_line_MHz": 19.7}}}, "structure": {"cell": {"a": 9.982, "b": 4.576, "c": 8.462, "beta": 122.08}, "sites": [["Zr", "2a", 0, 0, 0], ["Zr", "4i", 0.3363, 0, 0.3303], ["Au", "4i", 0.0653, 0, 0.3916], ["Au", "4i", 0.287, 0, 0.9426], ["Ga", "4i", 0.3888, 0, 0.7194]], "relaxed_in": "r²SCAN", "starting_structure": "a calculated one from the Alexandria database"}, "ground_state": {"method": "r²SCAN", "program": "dft", "energy_above_hull_meV_per_atom": 43, "magnetic_order": "ferrimagnetic", "kind_of_order_is_decided_in_this_method": false}, "notes_on_the_results": {"notes": ["By Löwdin's projections in the DFT code, Au1's d orbitals hold 9.53 electrons, and dxy + dx²−y² − (dxz + dyz)/2 − dz² is −0.06, with z along the axis of Vzz; Au2's d orbitals hold 9.54 electrons, and dxy + dx²−y² − (dxz + dyz)/2 − dz² is −0.05, with z along the axis of Vzz. These counts move charge from anions to cations, so they compare only between sites with like neighbours, and to about 0.03 electron. A positive imbalance makes Vzz more positive, but uneven p orbitals, which aren't counted, often outweigh it.", "The gradient at Au1 and Au2 is less sure than the known error says. Those of linear gold(I) were 11 to 38% too small, and those of square-planar gold(III) up to 1.9 mm/s off, most of all where the measured one is near zero.", "At Zr1, Zr2 and Ga, a coarser mesh of k-points may change the gradient by up to a quarter, or by 0.04 × 10²¹ V/m² where it is small.", "The remaining notes are on the crystal's structure and ground state.", "The magnetic order is undecided, since the lowest states are too close to rank with confidence. DFT often gives a metal weak moments that the real one lacks, so this one's may not be real."]}, "run_times": {"this_property": ["r²SCAN single point with electric field gradients (9 atoms, 2,592 k-points, spin-polarised): 4.6 min on 16 vCPUs (Intel Xeon).", "r²SCAN single point with electric field gradients on a coarser k-mesh as a check (9 atoms, 1,176 k-points, spin-polarised): 77 s on 16 vCPUs (Intel Xeon).", "r²SCAN single point (9 atoms, 576 k-points, spin-polarised): 60 s on 16 vCPUs (AMD EPYC).", "Together these used 1.8 vCPU-hours."]}}